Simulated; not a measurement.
{"formula": "ScPtSb", "space_group": "F-43m", "property": "vacancy", "of": {"defect": "Sb vacancy", "ends_as": "Pt on Sb's site beside a vacancy of Pt", "charge": 0}, "method": {"name": "r²SCAN supercell, relaxed in a fixed cell", "program": "dft", "known_error": "In 25 pure metals the vacancy's energy was 0.3 eV from the measured one on average and up to 1.1 eV off, and five vacancies other than O's in compounds with a gap were 0.2 to 1.1 eV too low; no alloy or metallic compound was checked, and of magnetic compounds only two oxides, whose O vacancies were 0.3 and 0.9 eV too high."}, "notes": ["It is in a supercell of 60 atoms that repeats every 11.9 Å.", "In the compound the chemical potential of Sb is at most its element's, and wherever it is lower, the vacancy costs less by as much.", "This functional tends to spread holes that may really be localised, with a distortion and a deep level, and no starting structure was made to localise a single one.", "Only the neutral defect was calculated, though in a crystal with a gap a charged one may cost less.", "The values leave out spin–orbit coupling.", "The remaining notes are on the crystal's structure and ground state.", "With spin–orbit coupling a gap in r²SCAN is usually too narrow, so it needn't be nearer the real one than the gap without."], "caution": "The crystal's structure or ground state is in some doubt; see the notes after the results.", "values": {"formation_energy_with_its_atom_put_in_its_element_eV": 4.21, "the_same_with_no_atom_moved_eV": 4.79, "element_as": "rhombohedral Sb (space group R-3m)", "change_of_net_moment_muB": 0.9}, "structure": {"cell": {"a": 6.352}, "sites": [["Sc", "4a", 0, 0, 0], ["Pt", "4c", 0.25, 0.25, 0.25], ["Sb", "4b", 0.5, 0.5, 0.5]], "relaxed_in": "r²SCAN", "starting_structure": "a calculated one from the Materials Project"}, "ground_state": {"method": "r²SCAN", "program": "dft", "energy_above_hull_meV_per_atom": 0, "magnetic_order": "none"}, "notes_on_the_results": {"notes": ["Relaxing moves the nearest atoms: 4 Pt by between 2.72 Å inwards and 0.08 Å outwards; 6 Sc by 0.08 to 0.26 Å inwards. One Pt atom moves into the empty site and leaves its own, so the defect is an antisite beside a vacancy of Pt. The distances that shorten by 0.4 Å or more, to under 3.6 Å, are 3 Pt–Sc from 5.27 to 3.11 Å and 3 Pt–Pt from 4.49 to 2.83 Å.", "The crystal's gap in r²SCAN is 0.75 eV, and the vacancy leaves 5.0 holes in the valence band or near it. Its filled levels lie in the valence band or near it, so any electrons that it frees lie that low, which doesn't rule out a deep donor. Electrons or holes crowd the band of so small a cell, and an estimate of that, 0.10 eV, has been taken off the energy.", "A learned potential (PET-OMat) gave DFT its first guess. It also pushed the atoms around this vacancy to look for other minima, and the lowest that it reached in that way led DFT to the form that counts. Such a search can miss a still lower one. Also relaxed: the same site from its first guess, 0.40 eV higher (its largest move is Pt's 0.09 Å).", "The remaining notes are on the crystal's structure and ground state.", "Without spin–orbit coupling, a narrow gap in r²SCAN of a compound of Sb, Te, Hg or Tl can be too wide as well as too narrow."]}, "run_times": {"this_property": ["The learned potential PET-OMat, relaxations of a supercell with a vacancy (59 atoms, 1 defect position): 25 s on 16 vCPUs (Intel Xeon).", "r²SCAN relaxation in a fixed cell, 5 runs (2×2×2 k-mesh): from 23 s (59 atoms, 5 steps) to 1.8 min (59 atoms, spin-polarised, 5 steps) on 16 vCPUs (AMD EPYC), summing to 4.1 min.", "r²SCAN single point, 6 runs (59 atoms, spin-polarised): from 28 s (2×2×2 k-mesh) to 2.7 min (32 k-points) on 16 vCPUs (AMD EPYC), summing to 7.3 min.", "r²SCAN single point, 2 runs (3 atoms): 5 s (160 k-points) and 7 s (640 k-points) on 4 vCPUs (AMD EPYC).", "Together these used 3.2 vCPU-hours.", "Its runs, timed or not, include those on the perfect crystal, but not any shared ones behind its element's energy."]}}